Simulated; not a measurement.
{"formula": "KFeH4P4O14", "space_group": "P-1", "property": "magnetic ground state among collinear orders", "method": {"name": "r²SCAN+U+rVV10 (U = 2.5 eV on Fe)", "program": "dft", "known_error": "On oxides and halides with a U in our tests, it told rightly whether a magnet has a net moment or is an antiferromagnet in 158 of 184, missed measured ordered moments by 0.3 μB on average, and gave an order to 10 of 11 that really have none. Its competing phases and elements may have used one too. Put on one zero, their energies agreed within 0.13 meV per atom in nine of ten, but about one magnetic run in fifty ended in another state."}, "notes": ["The moments are spins alone, and a site's is that within a sphere whose radius is about 0.4 of its atom's shortest bond.", "A label such as O1 counts that element's sites, in the structure's order.", "In our tests on oxides, the gap in r²SCAN with a U missed measured ones by 0.5 eV on average, and was about as often too wide as too narrow."], "caution": "Some of these results are doubtful; see the notes after them.", "values": {"magnetic_order": "antiferromagnetic", "kind_of_order_is_decided_in_this_method": true, "net_moment_μB_per_formula_unit": 0.0, "site_moments_μB": {"Fe": [4.09, -4.09], "O1": [0.06, -0.06], "O3": [0.07, -0.07], "O4": [0.06, -0.06]}, "list_of_orders": [{"order": "the ground state's order (spins opposed in all of the Fe–Fe pairs at 4.95 Å, none at 7.38 Å and none at 7.70 Å)", "energy_meV_per_magnetic_atom": -2.1}, {"order": "spins opposed in all of the Fe–Fe pairs at 4.95 Å, all at 7.38 Å and none at 7.70 Å", "energy_meV_per_magnetic_atom": -2.1}, {"order": "spins opposed in all of the Fe–Fe pairs at 4.95 Å, all at 7.38 Å and all at 7.70 Å", "energy_meV_per_magnetic_atom": -2.1}, {"order": "spins opposed in all of the Fe–Fe pairs at 4.95 Å, none at 7.38 Å and all at 7.70 Å", "energy_meV_per_magnetic_atom": -2.1}, {"order": "parallel spins", "energy_meV_per_magnetic_atom": 0}]}, "structure": {"cell": {"a": 4.953, "b": 7.377, "c": 7.704, "alpha": 82.73, "beta": 83.56, "gamma": 75.21}, "sites": [["K", "1a", 0, 0, 0], ["Fe", "1c", 0, 0.5, 0], ["H", "2i", 0.115, 0.7897, 0.4205], ["H", "2i", 0.3096, -0.0082, 0.6147], ["P", "2i", 0.3192, 0.2332, 0.32], ["P", "2i", 0.4184, 0.611, 0.2371], ["O", "2i", 0.1762, 0.2657, 0.1518], ["O", "2i", 0.1711, 0.1566, 0.482], ["O", "2i", 0.2596, 0.6361, 0.0751], ["O", "2i", 0.2716, 0.4096, 0.7992], ["O", "2i", 0.3016, 0.7797, 0.3474], ["O", "2i", 0.3578, 0.433, 0.3613], ["O", "2i", 0.3799, 0.8939, 0.7147]], "relaxed_in": "r²SCAN+U+rVV10 (U = 2.5 eV on Fe)", "starting_structure": "a calculated one from the Open Quantum Materials Database"}, "ground_state": {"method": "r²SCAN+U+rVV10", "program": "dft", "energy_above_hull_meV_per_atom": 0}, "notes_on_the_results": {"notes": ["By their coarse meshes of k-points, the list's energies can be several meV off.", "Spins are opposed in all of the Fe–Fe pairs at 4.95 Å. The spins form alternating (100) layers, 4.8 Å apart.", "This is the lowest state found from nine collinear starts. The list's distances and energies, per Fe, are from rougher runs with fewer k-points, on the structure relaxed from parallel spins. With the full k-points, and relaxed only where that promised a gain, this state lies 2.1 meV per Fe below parallel spins. Relaxing this order promised next to no gain, so its structure is the one to which the parallel start relaxed. The list leaves out further states, from 0.0 up."]}}